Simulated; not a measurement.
{"formula": "GaAl4P5", "space_group": "Imm2", "property": "point defect", "of": {"defect": "P vacancy", "site": ["P", "2b", 0, 0.5, 0.7497]}, "method": {"name": "DD-RSH-CAM supercell at one k-point, with the atoms held where r²SCAN left them after a search in PBEsol, and corrected for its size", "program": "VASP 6.6.1, with our DFT code for the band gap and the permittivities, and pydefect 0.10.1 for the correction", "known_error": "Seven anion vacancies' levels were 0.2 eV from measured ones on average."}, "notes": ["Charges from +3 to −3 were calculated, in a supercell of 50 atoms whose images lie 9.5 Å apart. There, at one mean-value k-point, away from Γ, VASP relaxed 21 defect structures with PBEsol, and then, with r²SCAN, the best at each charge that the defect held. A relaxation stops, often at its first step in the second functional, once it is predicted to gain under 4 meV more in the first or 8 meV in the second, and that gain is counted. One that runs out of steps may have up to 50 meV left. The size correction (after Kumagai and Oba) uses a static permittivity of 9.9. Of three sites it is on the one that is lowest at a charge of +3, by 0.21 and 0.41 eV in PBEsol. Its other charges were started only there, and on another site its levels may differ.", "The remaining notes are on the crystal's structure and ground state.", "The gap in r²SCAN is typically 20 to 30% too narrow, by our tests."], "structure": {"cell": {"a": 3.873, "b": 19.354, "c": 5.471}, "sites": [["Ga", "2a", 0, 0, 0], ["Al", "4d", 0, 0.1998, 0.0002], ["Al", "4d", 0, 0.4002, 0], ["P", "2b", 0, 0.5, 0.7497], ["P", "4d", 0, 0.0999, 0.7497], ["P", "4d", 0, 0.3, 0.7502]], "relaxed_in": "r²SCAN", "starting_structure": "a guess, made by putting other elements into another crystal's structure, and relaxing or resizing it with learned potentials"}, "values": {"host_band_gap_eV": 2.45, "stable_charges": [3, 1, -1], "further_charges_may_be_stable": true, "transition_levels": [{"charges": "+3/+1", "above_valence_band_eV": 0.47, "below_conduction_band_eV": 1.98}, {"charges": "+1/-1", "above_valence_band_eV": 1.74, "below_conduction_band_eV": 0.71}]}, "ground_state": {"method": "r²SCAN", "program": "our DFT code", "energy_above_hull_meV_per_atom": 2, "magnetic_order": "none"}, "notes_on_the_results": {"notes": ["VASP then ran DD-RSH-CAM on six of the defect's structures and on the perfect cell, with the atoms held. Those are the states that were stable in r²SCAN or might become so, and the hybrid hasn't tested any other charge. The valence-band top is the perfect cell's highest level, moved by r²SCAN's step from its k-point to the true top, and the gap of 2.4 eV is DD-RSH-CAM's by our DFT code. DD-RSH-CAM's share of exact exchange falls from 100% at short range to 13% at long range, which is the inverse of the crystal's electronic permittivity, and is half way between at 0.4 Å.", "As the Fermi level rises through the gap, the defect's charge goes from +3 to +1, then −1. (+3/+1) lies 0.47 eV above the valence-band top and 1.98 eV below the conduction-band bottom. It takes more than one electron at once, but there the charge +2 lies 0.07 eV higher, so near that a negative U isn't shown. (+1/−1) lies 1.74 eV above the valence-band top and 0.71 eV below the conduction-band bottom. It takes more than one electron at once, but there the charge 0 lies 0.06 eV higher, so near that a negative U isn't shown.", "Counting from the valence-band top, the study from r²SCAN's energies, in HSE06's gap of 2.3 eV, has (+3/+1) at 0.37 eV; (+1/−1) at 1.63 eV. That puts (+3/+1) 1.90 eV and (+1/−1) 0.65 eV below HSE06's conduction-band bottom.", "At a charge of +3, its 2 nearest Ga (at first 2.37 Å away) move about 0.55 Å outwards, and its 2 nearest Al (at first 2.37 Å away) move about 0.55 Å outwards. At a charge of +1, its 2 nearest Ga (at first 2.37 Å away) move by under 0.05 Å on average, and its 2 nearest Al (at first 2.37 Å away) move about 0.05 Å inwards. At a charge of −1, its 2 nearest Ga (at first 2.37 Å away) move about 0.35 Å inwards, and its 2 nearest Al (at first 2.37 Å away) move about 0.3 Å inwards."]}, "run_times": {"this_property": ["Our DFT code, r²SCAN DFPT permittivity and Born charges with their ground state (10 atoms, 80 k-points, further k-points of its own for the field's response): 26 s on 16 vCPUs (AMD EPYC).", "Our DFT code, RPA@r²SCAN dielectric matrix at one q-point with its ground state (10 atoms, 9 k-points, 855 empty bands, 150 eV screening cutoff): 35 s on 16 vCPUs (AMD EPYC).", "Our DFT code, DD-RSH-CAM single point (10 atoms, 64 k-points): 46 s on 16 vCPUs (AMD EPYC).", "Our DFT code, DD-RSH-CAM's screened stand-in single point with band energies (10 atoms, 64 k-points, bands at 2 k-points): 63 s on 16 vCPUs (AMD EPYC).", "Our DFT code, r²SCAN single point (10 atoms, 48 k-points): 7 s on 4 vCPUs (AMD EPYC).", "Our DFT code, HSE06 single point with band energies (10 atoms, 64 k-points, bands at 2 k-points): 63 s on 16 vCPUs (AMD EPYC).", "Our DFT code, r²SCAN single point with band energies (10 atoms, 144 k-points, bands at 4 k-points): 11 s on 4 vCPUs (AMD EPYC).", "Our DFT code, r²SCAN DFPT Γ-point phonons, permittivity and Born charges with their ground state (10 atoms, 80 k-points, further k-points of its own for the field's response): 35 s on 16 vCPUs (AMD EPYC).", "pydefect, finite-size charge corrections, 29 runs: 2 to 4 s each on 4 vCPUs, summing to 71 s.", "Its runs, timed or not, include those on the perfect crystal, and the semilocal search for the defect's structures."]}}